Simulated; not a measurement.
{"formula": "CsUS2", "space_group": "R-3m", "property": "magnetic ground state among collinear orders", "method": {"name": "r²SCAN+rVV10", "program": "dft", "known_error": "On compounds of Ce, Yb and the actinides in our tests, it told rightly whether a magnet has a net moment or is an antiferromagnet in 29 of 41, and gave moments to 30 of 43 that have no magnetic order. Its competing phases and elements may have used any of our builds. Put on one zero, their energies agreed within 0.13 meV per atom in nine of ten, but about one magnetic run in fifty ended in another state."}, "notes": ["The moments are spins alone, and a site's is that within a sphere whose radius is about 0.4 of its atom's shortest bond.", "The polarisation is averaged over about 0.1 eV.", "A partly filled 5f shell has several states in r²SCAN, and a calculation can end in one that is up to 0.1 eV per atom above the lowest, with another gap and another ranking of the magnetic orders.", "The moments on uranium are the spins alone, without the orbital moment, which opposes the spin and is usually as large or larger. The real moments on uranium, and their order, may be quite different, or they may vanish.", "r²SCAN+rVV10 can give a metal moments that are too large, or that the real one lacks, and can choose the wrong order."], "caution": "Some of these results are doubtful; see the notes after them.", "structure": {"cell": {"a": 4.136, "c": 24.256}, "sites": [["Cs", "3a", 0, 0, 0], ["U", "3b", 0, 0, 0.5], ["S", "6c", 0, 0, 0.2291]], "relaxed_in": "r²SCAN+rVV10", "starting_structure": "a calculated one from the Alexandria database"}, "values": {"magnetic_order": "ferromagnetic", "kind_of_order_is_decided_in_this_method": false, "net_moment_μB_per_formula_unit": 3.0, "magnetisation_T": 0.29, "site_moments_μB": {"U": 2.54, "S": -0.03}, "spin_polarisation_at_fermi_level_percent": 98, "whole_band_gap_of_the_insulating_spin_eV": 3.03, "list_of_orders": [{"order": "parallel spins", "energy_meV_per_magnetic_atom": 0}, {"order": "spins opposed in none of the U–U pairs at 4.14 Å, none at 7.17 Å and all at 8.43 Å", "energy_meV_per_magnetic_atom": 2.5}, {"order": "spins opposed in 1/3 of the U–U pairs at 4.14 Å, 2/3 at 7.17 Å and 5/6 at 8.43 Å", "energy_meV_per_magnetic_atom": 30}, {"order": "spins opposed in 2/3 of the U–U pairs at 4.14 Å, 2/3 at 7.17 Å and 2/3 at 8.43 Å", "energy_meV_per_magnetic_atom": 50}]}, "ground_state": {"method": "r²SCAN+rVV10", "program": "dft", "energy_above_hull_meV_per_atom": null}, "notes_on_the_results": {"notes": ["By their coarse meshes of k-points, the list's energies can be several meV off.", "The magnetic order is undecided, since the lowest states are too close to rank with confidence. One of them has opposed spins and no net moment, and the values are for another.", "This is the lowest state found from seven collinear starts. The list's distances and energies, per U, are from rougher runs with fewer k-points, on the structure relaxed from parallel spins. With the two compared states relaxed and with the full k-points, the best other state lies 1.4 meV per U higher. The list leaves out further states, from +50 up.", "It is a half-metal, with its gap in the minority spin. r²SCAN puts the filled 5f levels of uranium too high and the empty ones too low, which can close a gap, and then makes its magnetic order and spin polarisation unreliable.", "The ground state's bands, in r²SCAN+rVV10, touch or overlap only slightly, and that functional can close a real gap.", "The f electrons can settle in several states here, and a plain start needn't reach the lowest. So after a first relaxation and search of the magnetic orders, the DFT code searched for it, on coarse settings and with no symmetry imposed. The r²SCAN+rVV10 structure and order were then found again, starting from that search's orbitals, which may have less symmetry than the structure that is given. A lower state may still exist, as in a larger cell. The starts and orders that this record tells of are the second search's. Each search of the orbitals was also tried with a negligible U, of 10⁻⁶ eV, which can change where it ends. The crystal isn't compared with competing phases, since their orbitals weren't searched in that way. The ground state wasn't run with spin–orbit coupling, since such a run can't be started from chosen orbitals here."]}}